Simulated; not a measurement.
{"material": "TiN on diamond(110)", "family": "contacts to diamond", "design": {"semiconductor": "diamond", "face": "(110)", "contact": "TiN", "termination": null}, "name": "TiN on diamond(110)", "semiconductor": "diamond", "semiconductor_face": "(110)", "contact": "TiN", "contact_structure": "rock salt", "contact_space_group": "Fm-3m", "spin": "none, so any magnetic order is left out", "terminating_element": null, "segregated_element": null, "method": "Periodic cells of alternating semiconductor and contact, each with two interfaces and its own orientation of the contact, which takes the strain. The learned potential PET-MAD chose each cell's endings and arrangement. Our DFT code then relaxed all but the semiconductor's middle in r²SCAN (PAW, 480 eV). A barrier joins r²SCAN's Fermi level to the bulk's HSE06 band edges through the electrostatic potential in that middle, with spin–orbit coupling in the valence edge. It and the interface energy are means of the cell's two interfaces. The interface energy is against the bulk semiconductor and the strained contact, whose strain energy is the learned potential's, at the chemical potentials given, which are in the middle of any range that is left free, and against the pure element for any added atoms. That with no reservoir has each cell at the potentials that favour it least, of those that the two crystals allow. A relaxation has settled once its forces are under 0.12 eV/Å and the next step promises under 0.03 eV, or once they are under 0.35 eV/Å and two steps have gained under 0.03 eV.", "check_against_measurements": {"summary": "This method failed its comparison with measurements on such contacts. Against published hole barriers of 38 contacts on bare or terminated diamond, it was 0.62 eV off (root mean square), and 0.31 eV too high on average. The difference between two contacts or terminations was 0.66 eV off, which ties with the 0.67 eV of predicting none. Compounds and interface energies are unchecked. That comparison came before terminated faces were made to keep their order, and a rerun of most of those cases was no better. The calculated gap is 5.30 eV, against a measured 5.47 (as quoted by Baumann and Nemanich, Journal of Applied Physics 83, 2072, 1998). So these values are this method's, and aren't known to be a real contact's.", "properties": {}}, "notes": ["with one cell, the barrier is that of the arrangement found, and another search could give a different one", "every interface is clean and at 0 K; the search lets the outer 3 to 4 Å of each crystal mix, which for a reactive metal can take up most or all of the contact, as that may be only 11 Å thick", "the search is short and can miss the lowest arrangement, and the barriers have no image lowering or band bending", "the k-mesh is shifted to leave out the zone's centre, so states at a band's very edge aren't sampled; a negative barrier means that the Fermi level lies in the band, and its size is rough", "VASP supplied the band edges' small steps from the k-mesh to the true extrema, and the spin–orbit shift"], "electron_barrier_eV": 4.5, "hole_barrier_eV": 0.79, "hse06_band_gap_eV": 5.3, "interface_energy_J_per_m2": 3.72, "interface_energy_with_no_reservoir_J_per_m2": 5.75, "values_are": "means over the cells", "cells_without_a_result": 0, "barrier_standard_error_eV": 0.14, "barrier_standard_error_is": "from the 0.14 eV by which such a contact's cells usually scatter", "chemical_potentials_against_the_elements_eV": {"C": 0.0, "Ti": -1.95, "N": -1.95}, "cells": [{"contact_face": "(111)", "contact_strains_percent": [2.0, -2.9], "area_angstrom2": 53.8, "formula": "C144N35Ti42", "electron_barrier_eV": 4.5, "hole_barrier_eV": 0.79, "interface_energy_J_per_m2": 3.72, "k_mesh": [6, 4, 1], "largest_force_eV_per_angstrom": 0.23, "relaxation_settled": true, "thickest_mixed_layer_angstrom": 0.0, "contact_atoms": 77, "contact_atoms_over_3.6_angstrom_from_the_semiconductors": 49, "structure_from_the_learned_potential": {"lattice_angstrom": [[-5.035, 0.0, 0.0], [-2.518, -10.682, 0.0], [3.124, 5.32, 29.649]], "species": ["Ti", "Ti", "Ti", "Ti", "Ti", "Ti", "Ti", "N", "N", "N", "N", "N", "N", "N", "Ti", "Ti", "Ti", "Ti", "Ti", "Ti", "Ti", "C", "C", "C", "C", "C", "C", "C", "C", "C", "C", "C", "C", "C", "C", "C", "C", "C", "C", "C", "C", "C", "C", "C", "C", "C", "C", "C", "C", "C", "C", "C", "C", "C", "C", "C", "C", "C", "C", "C", "C", "C", "C", "C", "C", "C", "C", "C", "C", "C", "C", "C", "C", "C", "C", "C", "C", "C", "C", "C", "C", "C", "C", "C", "C", "C", "C", "C", "C", "C", "C", "C", "C", "C", "C", "C", "C", "C", "C", "C", "C", "C", "C", "C", "C", "C", "C", "C", "C", "C", "C", "C", "C", "C", "C", "C", "C", "C", "C", "C", "C", "C", "C", "C", "C", "C", "C", "C", "C", "C", "C", "C", "C", "C", "C", "C", "C", "C", "C", "C", "C", "C", "C", "C", "C", "C", "C", "C", "C", "C", "C", "C", "C", "C", "C", "C", "C", "C", "C", "C", "C", "C", "C", "C", "C", "Ti", "Ti", "Ti", "Ti", "Ti", "Ti", "Ti", "N", "N", "N", "N", "N", "N", "N", "Ti", "Ti", "Ti", "Ti", "Ti", "Ti", "Ti", "N", "N", "N", "N", "N", "N", "N", "Ti", "Ti", "Ti", "Ti", "Ti", "Ti", "Ti", "N", "N", "N", "N", "N", "N", "N", "Ti", "Ti", "Ti", "Ti", "Ti", "Ti", "Ti", "N", "N", "N", "N", "N", "N", "N"], "cartesian_positions_angstrom": [[-0.896, -2.082, -11.191], [-5.919, -5.142, -11.125], [-3.416, -9.714, -11.132], [-3.377, -0.546, -11.138], [-3.394, -3.614, -11.128], [-5.902, -8.188, -11.092], [-3.416, -6.66, -11.088], [-4.218, -2.082, -10.008], [-6.728, -9.763, -9.934], [-1.717, -3.596, -9.905], [-1.708, -0.536, -9.905], [-4.252, -5.077, -9.887], [-1.701, -6.688, -9.878], [-4.244, -8.16, -9.86], [-5.031, -0.638, -8.81], [-2.526, -8.297, -8.789], [-5.094, -3.488, -8.784], [-2.534, -5.168, -8.778], [-2.53, -2.033, -8.761], [-5.078, -6.518, -8.62], [-5.056, -9.648, -8.62], [-1.233, -1.724, -6.958], [-2.521, -0.858, -6.941], [-3.794, -1.73, -6.946], [-6.291, -5.359, -6.923], [-5.034, -8.018, -6.926], [-3.768, -5.354, -6.916], [-5.028, -4.507, -6.924], [-3.766, -8.867, -6.918], [-6.296, -8.885, -6.909], [-2.509, -4.486, -6.879], [-5.031, -0.87, -6.834], [-2.508, -8.034, -6.825], [-1.251, -2.676, -5.708], [-3.773, -2.685, -5.702], [-2.511, -3.55, -5.695], [-5.032, -3.561, -5.688], [-6.296, -6.245, -5.663], [-3.768, -6.252, -5.666], [-5.032, -10.66, -5.684], [-5.035, -7.118, -5.663], [-3.772, -9.786, -5.678], [-6.294, -9.79, -5.666], [-7.552, -10.659, -5.644], [-2.511, -7.121, -5.652], [-3.776, -1.774, -4.425], [-3.774, -5.337, -4.414], [-5.033, -4.446, -4.413], [-1.257, -5.338, -4.408], [-1.255, -1.777, -4.422], [-3.778, -8.902, -4.408], [-5.032, -8.012, -4.405], [-2.516, -4.442, -4.415], [-2.514, -0.888, -4.421], [-6.286, -8.901, -4.405], [-5.035, -0.878, -4.4], [-2.514, -8.014, -4.394], [0.0, 0.0, -3.147], [-1.259, -2.67, -3.147], [-2.518, -7.121, -3.147], [-3.777, -9.792, -3.147], [-2.518, 0.0, -3.147], [-3.777, -2.67, -3.147], [-5.036, -7.121, -3.147], [-6.294, -9.792, -3.147], [-5.036, -3.561, -3.147], [-6.294, -6.231, -3.147], [-2.518, -3.561, -3.147], [-3.777, -6.231, -3.147], [-6.294, -8.902, -1.888], [-5.036, -0.89, -1.888], [-1.259, -5.341, -1.888], [-2.518, -8.011, -1.888], [-3.777, -8.902, -1.888], [-2.518, -0.89, -1.888], [-3.777, -5.341, -1.888], [-5.036, -8.011, -1.888], [-3.777, -1.78, -1.888], [-5.036, -4.451, -1.888], [-1.259, -1.78, -1.888], [-2.518, -4.451, -1.888], [-5.036, -7.121, -0.629], [-6.294, -9.792, -0.629], [-5.036, -3.561, -0.629], [-6.294, -6.231, -0.629], [-2.518, -7.121, -0.629], [-3.777, -9.792, -0.629], [-2.518, -3.561, -0.629], [-3.777, -6.231, -0.629], [-2.518, 0.0, -0.629], [-3.777, -2.67, -0.629], [0.0, 0.0, -0.629], [-1.259, -2.67, -0.629], [-3.777, -5.341, 0.629], [-5.036, -8.011, 0.629], [-3.777, -1.78, 0.629], [-5.036, -4.451, 0.629], [-6.294, -5.341, 0.629], [-2.518, -8.011, 0.629], [-1.259, -1.78, 0.629], [-2.518, -4.451, 0.629], [-3.777, -8.902, 0.629], [-2.518, -0.89, 0.629], [-6.294, -8.902, 0.629], [-5.036, -0.89, 0.629], [-2.518, -3.561, 1.888], [-3.777, -6.231, 1.888], [-2.518, 0.0, 1.888], [-3.777, -2.67, 1.888], [-5.036, -3.561, 1.888], [-6.294, -6.231, 1.888], [0.0, 0.0, 1.888], [-1.259, -2.67, 1.888], [-2.518, -7.121, 1.888], [-3.777, -9.792, 1.888], [-5.036, -7.121, 1.888], [-6.294, -9.792, 1.888], [-1.259, -1.78, 3.147], [-2.518, -4.451, 3.147], [-3.777, -8.902, 3.147], [-2.518, -0.89, 3.147], [-3.777, -1.78, 3.147], [-5.036, -4.451, 3.147], [-6.294, -8.902, 3.147], [-5.036, -0.89, 3.147], [-1.259, -5.341, 3.147], [-2.518, -8.011, 3.147], [-3.777, -5.341, 3.147], [-5.036, -8.011, 3.147], [-1.262, -2.669, 4.396], [-6.293, -6.229, 4.393], [-2.524, -3.553, 4.395], [-5.036, -3.554, 4.4], [-6.294, -9.784, 4.406], [-3.781, -2.672, 4.404], [-5.035, -10.673, 4.41], [-3.776, -9.789, 4.415], [-7.552, -10.672, 4.405], [-5.033, -7.115, 4.415], [-3.778, -6.23, 4.416], [-2.52, -7.113, 4.41], [-1.263, -5.32, 5.632], [-1.257, -1.764, 5.642], [-2.518, -4.451, 5.652], [-5.043, -4.453, 5.658], [-2.514, -0.906, 5.659], [-3.779, -1.767, 5.654], [-5.039, -0.901, 5.655], [-3.78, -5.315, 5.668], [-6.298, -8.894, 5.675], [-3.777, -8.886, 5.686], [-5.037, -8.019, 5.69], [-2.52, -8.012, 5.688], [-6.297, -6.22, 6.818], [-1.261, -2.69, 6.809], [-3.774, -9.834, 6.861], [-2.511, -3.544, 6.894], [-5.041, -3.533, 6.897], [-6.304, -9.829, 6.908], [-5.026, -0.012, 6.905], [-2.531, 0.001, 6.907], [-3.777, -2.678, 6.911], [-3.774, -6.196, 6.927], [-2.503, -7.07, 6.933], [-5.055, -7.067, 6.939], [-3.75, -4.323, 8.601], [-3.728, -1.21, 8.615], [-3.759, -7.393, 8.74], [-3.756, -10.525, 8.761], [-6.234, -8.852, 8.771], [-1.246, -2.972, 8.773], [-6.293, -5.998, 8.797], [-4.561, -2.838, 9.842], [-2.068, -1.364, 9.86], [-7.071, -10.437, 9.869], [-4.579, -5.896, 9.885], [-4.57, -8.955, 9.886], [-2.079, -4.438, 9.913], [-2.072, -7.44, 9.989], [-0.358, -1.337, 11.07], [-2.905, -2.866, 11.076], [-2.898, -8.972, 11.111], [-2.915, -5.904, 11.119], [-5.394, -4.391, 11.112], [-5.407, -10.501, 11.111], [-5.394, -7.444, 11.172], [-3.712, -1.341, 12.335], [-3.708, -10.504, 12.347], [-6.228, -8.976, 12.357], [-3.716, -4.379, 12.353], [-1.192, -2.858, 12.33], [-3.71, -7.444, 12.375], [-6.231, -5.906, 12.354], [-2.021, -4.38, 13.59], [-4.537, -2.857, 13.584], [-2.019, -1.341, 13.586], [-2.02, -7.441, 13.598], [-4.54, -5.906, 13.601], [-7.053, -10.501, 13.588], [-4.538, -8.976, 13.604], [-2.84, -2.86, 14.815], [-0.322, -1.342, 14.815], [-5.358, -10.504, 14.815], [-2.84, -5.91, 14.815], [-5.358, -4.379, 14.815], [-2.84, -8.977, 14.815], [-5.358, -7.443, 14.815], [-6.18, -5.907, 16.031], [-3.663, -4.381, 16.042], [-1.147, -2.858, 16.049], [-6.182, -8.978, 16.028], [-3.664, -7.442, 16.033], [-3.664, -1.342, 16.046], [-3.666, -10.502, 16.046], [-1.965, -4.381, 17.277], [-4.487, -2.859, 17.3], [-1.969, -1.343, 17.296], [-1.97, -7.446, 17.254], [-4.485, -5.908, 17.274], [-7.007, -10.506, 17.284], [-4.488, -8.978, 17.273]]}, "structure_relaxed_in_r2scan": {"lattice_angstrom": [[-5.035, 0.0, 0.0], [-2.518, -10.682, 0.0], [3.091, 5.322, 29.61]], "species": ["Ti", "Ti", "Ti", "Ti", "Ti", "Ti", "Ti", "N", "N", "N", "N", "N", "N", "N", "Ti", "Ti", "Ti", "Ti", "Ti", "Ti", "Ti", "C", "C", "C", "C", "C", "C", "C", "C", "C", "C", "C", "C", "C", "C", "C", "C", "C", "C", "C", "C", "C", "C", "C", "C", "C", "C", "C", "C", "C", "C", "C", "C", "C", "C", "C", "C", "C", "C", "C", "C", "C", "C", "C", "C", "C", "C", "C", "C", "C", "C", "C", "C", "C", "C", "C", "C", "C", "C", "C", "C", "C", "C", "C", "C", "C", "C", "C", "C", "C", "C", "C", "C", "C", "C", "C", "C", "C", "C", "C", "C", "C", "C", "C", "C", "C", "C", "C", "C", "C", "C", "C", "C", "C", "C", "C", "C", "C", "C", "C", "C", "C", "C", "C", "C", "C", "C", "C", "C", "C", "C", "C", "C", "C", "C", "C", "C", "C", "C", "C", "C", "C", "C", "C", "C", "C", "C", "C", "C", "C", "C", "C", "C", "C", "C", "C", "C", "C", "C", "C", "C", "C", "C", "C", "C", "Ti", "Ti", "Ti", "Ti", "Ti", "Ti", "Ti", "N", "N", "N", "N", "N", "N", "N", "Ti", "Ti", "Ti", "Ti", "Ti", "Ti", "Ti", "N", "N", "N", "N", "N", "N", "N", "Ti", "Ti", "Ti", "Ti", "Ti", "Ti", "Ti", "N", "N", "N", "N", "N", "N", "N", "Ti", "Ti", "Ti", "Ti", "Ti", "Ti", "Ti", "N", "N", "N", "N", "N", "N", "N"], "cartesian_positions_angstrom": [[-0.89, -2.094, -11.156], [-5.927, -5.158, -11.104], [-3.41, -9.705, -11.129], [-3.378, -0.545, -11.091], [-3.397, -3.6, -11.092], [-5.916, -8.185, -11.08], [-3.413, -6.636, -11.084], [-4.234, -2.062, -9.945], [-6.738, -9.752, -9.909], [-1.706, -3.598, -9.866], [-1.706, -0.544, -9.87], [-4.255, -5.085, -9.884], [-1.702, -6.689, -9.864], [-4.238, -8.176, -9.858], [-5.062, -0.593, -8.783], [-2.525, -8.259, -8.797], [-5.079, -3.522, -8.752], [-2.55, -5.177, -8.775], [-2.566, -2.068, -8.702], [-5.075, -6.552, -8.656], [-5.086, -9.642, -8.605], [-1.231, -1.744, -6.916], [-2.52, -0.89, -6.919], [-3.794, -1.746, -6.895], [-6.268, -5.309, -6.93], [-5.031, -8.037, -6.934], [-3.783, -5.322, -6.907], [-5.022, -4.458, -6.869], [-3.759, -8.881, -6.889], [-6.298, -8.879, -6.886], [-2.515, -4.47, -6.871], [-5.033, -0.901, -6.815], [-2.514, -8.039, -6.827], [-1.261, -2.684, -5.684], [-3.781, -2.681, -5.674], [-2.523, -3.548, -5.683], [-5.036, -3.551, -5.656], [-6.286, -6.242, -5.687], [-3.775, -6.245, -5.679], [-5.032, -10.67, -5.671], [-5.031, -7.118, -5.676], [-3.767, -9.805, -5.672], [-6.295, -9.805, -5.673], [-7.548, -10.669, -5.644], [-2.512, -7.1, -5.665], [-3.784, -1.78, -4.406], [-3.774, -5.34, -4.41], [-5.034, -4.452, -4.402], [-1.257, -5.34, -4.414], [-1.262, -1.781, -4.412], [-3.778, -8.898, -4.406], [-5.035, -8.013, -4.41], [-2.514, -4.452, -4.408], [-2.522, -0.899, -4.411], [-6.292, -8.902, -4.407], [-5.042, -0.888, -4.395], [-2.515, -8.011, -4.402], [0.0, 0.0, -3.147], [-1.259, -2.67, -3.147], [-2.518, -7.121, -3.147], [-3.777, -9.792, -3.147], [-2.518, 0.0, -3.147], [-3.777, -2.67, -3.147], [-5.036, -7.121, -3.147], [-6.294, -9.792, -3.147], [-5.036, -3.561, -3.147], [-6.294, -6.231, -3.147], [-2.518, -3.561, -3.147], [-3.777, -6.231, -3.147], [-6.294, -8.902, -1.888], [-5.036, -0.89, -1.888], [-1.259, -5.341, -1.888], [-2.518, -8.011, -1.888], [-3.777, -8.902, -1.888], [-2.518, -0.89, -1.888], [-3.777, -5.341, -1.888], [-5.036, -8.011, -1.888], [-3.777, -1.78, -1.888], [-5.036, -4.451, -1.888], [-1.259, -1.78, -1.888], [-2.518, -4.451, -1.888], [-5.036, -7.121, -0.629], [-6.294, -9.792, -0.629], [-5.036, -3.561, -0.629], [-6.294, -6.231, -0.629], [-2.518, -7.121, -0.629], [-3.777, -9.792, -0.629], [-2.518, -3.561, -0.629], [-3.777, -6.231, -0.629], [-2.518, 0.0, -0.629], [-3.777, -2.67, -0.629], [0.0, 0.0, -0.629], [-1.259, -2.67, -0.629], [-3.777, -5.341, 0.629], [-5.036, -8.011, 0.629], [-3.777, -1.78, 0.629], [-5.036, -4.451, 0.629], [-6.294, -5.341, 0.629], [-2.518, -8.011, 0.629], [-1.259, -1.78, 0.629], [-2.518, -4.451, 0.629], [-3.777, -8.902, 0.629], [-2.518, -0.89, 0.629], [-6.294, -8.902, 0.629], [-5.036, -0.89, 0.629], [-2.518, -3.561, 1.888], [-3.777, -6.231, 1.888], [-2.518, 0.0, 1.888], [-3.777, -2.67, 1.888], [-5.036, -3.561, 1.888], [-6.294, -6.231, 1.888], [0.0, 0.0, 1.888], [-1.259, -2.67, 1.888], [-2.518, -7.121, 1.888], [-3.777, -9.792, 1.888], [-5.036, -7.121, 1.888], [-6.294, -9.792, 1.888], [-1.259, -1.78, 3.147], [-2.518, -4.451, 3.147], [-3.777, -8.902, 3.147], [-2.518, -0.89, 3.147], [-3.777, -1.78, 3.147], [-5.036, -4.451, 3.147], [-6.294, -8.902, 3.147], [-5.036, -0.89, 3.147], [-1.259, -5.341, 3.147], [-2.518, -8.011, 3.147], [-3.777, -5.341, 3.147], [-5.036, -8.011, 3.147], [-1.262, -2.671, 4.399], [-6.294, -6.227, 4.398], [-2.52, -3.561, 4.408], [-5.034, -3.556, 4.405], [-6.296, -9.793, 4.399], [-3.776, -2.671, 4.413], [-5.037, -10.68, 4.413], [-3.779, -9.792, 4.411], [-7.556, -10.682, 4.411], [-5.038, -7.12, 4.409], [-3.776, -6.24, 4.408], [-2.515, -7.122, 4.409], [-1.258, -5.322, 5.645], [-1.261, -1.767, 5.665], [-2.518, -4.467, 5.671], [-5.033, -4.465, 5.669], [-2.515, -0.9, 5.686], [-3.776, -1.77, 5.675], [-5.039, -0.907, 5.679], [-3.775, -5.339, 5.672], [-6.294, -8.895, 5.654], [-3.777, -8.887, 5.684], [-5.039, -8.023, 5.68], [-2.513, -8.027, 5.675], [-6.292, -6.243, 6.813], [-1.258, -2.702, 6.829], [-3.773, -9.811, 6.872], [-2.508, -3.542, 6.886], [-5.047, -3.544, 6.887], [-6.302, -9.8, 6.865], [-5.022, 0.017, 6.906], [-2.539, 0.031, 6.93], [-3.776, -2.7, 6.928], [-3.766, -6.234, 6.923], [-2.494, -7.091, 6.893], [-5.056, -7.086, 6.914], [-3.718, -4.318, 8.602], [-3.73, -1.234, 8.661], [-3.719, -7.431, 8.697], [-3.735, -10.538, 8.772], [-6.243, -8.892, 8.755], [-1.241, -2.942, 8.796], [-6.257, -5.958, 8.783], [-4.564, -2.854, 9.857], [-2.067, -1.367, 9.863], [-7.065, -10.448, 9.886], [-4.578, -5.905, 9.869], [-4.579, -8.959, 9.867], [-2.065, -4.433, 9.906], [-2.052, -7.426, 9.944], [-0.352, -1.318, 11.081], [-2.887, -2.871, 11.08], [-2.887, -8.964, 11.091], [-2.906, -5.908, 11.088], [-5.392, -4.382, 11.126], [-5.396, -10.521, 11.108], [-5.395, -7.454, 11.155], [-3.712, -1.342, 12.343], [-3.708, -10.493, 12.354], [-6.23, -8.972, 12.355], [-3.712, -4.386, 12.349], [-1.194, -2.859, 12.346], [-3.709, -7.439, 12.359], [-6.233, -5.91, 12.351], [-2.045, -4.39, 13.598], [-4.541, -2.851, 13.591], [-2.03, -1.346, 13.597], [-2.045, -7.434, 13.597], [-4.542, -5.91, 13.604], [-7.065, -10.488, 13.592], [-4.54, -8.972, 13.606], [-2.855, -2.865, 14.805], [-0.338, -1.333, 14.806], [-5.374, -10.499, 14.805], [-2.855, -5.912, 14.804], [-5.373, -4.381, 14.805], [-2.857, -8.966, 14.806], [-5.373, -7.443, 14.804], [-6.205, -5.916, 16.006], [-3.666, -4.387, 16.013], [-1.169, -2.856, 16.017], [-6.209, -8.974, 16.006], [-3.667, -7.43, 16.012], [-3.682, -1.345, 16.015], [-3.682, -10.487, 16.017], [-2.001, -4.386, 17.261], [-4.515, -2.856, 17.265], [-2.001, -1.34, 17.266], [-2.002, -7.439, 17.251], [-4.514, -5.907, 17.258], [-7.037, -10.493, 17.258], [-4.518, -8.97, 17.254]]}}], "notes_on_the_results": {"notes": ["the search could add or remove atoms at the chemical potentials given, as if from a reservoir, and the interface energy includes what that gained; had the two crystals been their only source, with pure elements left over, the same cells would give 5.75 J/m², or less if those elements reacted in turn"]}, "run_times": ["structure search with the learned potential PET-MAD, 7 runs (109 to 228 atoms): 629 to 1,507 s each on 16 vCPUs (AMD EPYC, Intel Xeon).", "r²SCAN relaxation in our DFT code (221 atoms): 1,917 s on 16 vCPUs (Intel Xeon).", "r²SCAN single point in our DFT code (221 atoms): 917 s on 16 vCPUs (AMD EPYC)."]}